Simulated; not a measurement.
{"fragment": "SiHOCH(CH2N(CH3)2)(CH3)", "formula": "SiC5H13NO", "face": "NiSi(111)", "about": "Part of a network of reactions for the thermal atomic layer deposition of NiSi on itself. The slab was cut from the crystal at rev-vdW-DF2's lattice (a = 5.156, b = 3.364, c = 5.600 Å), and is 8.2 Å thick, with its lowest 57% of atoms held and Ni and Si outermost. In rev-vdW-DF2 it had the lowest surface energy, by only 1 to 3%, of 39 endings of 9 low-index faces that aren't polar, each in its smallest cell, at chemical potentials midway between those of the film's equilibria with its two neighbouring solids. In rev-vdW-DF2's tests of this slab with Cl, CO and an adatom, a finer k-mesh than the energies' moved an energy of adsorption by up to 0.01 eV (0.8%), a wider cell (where the site was the same) by 0.009 eV (0.7%), and more held layers by 0.03 eV (2.3%), where the percentages are of those energies' mean size.", "method": "Plane-wave PAW DFT. rev-vdW-DF2 made the structures and vibrations, from starts that learned potentials proposed, and r²SCAN+rVV10, optB88-vdW and RPBE are single points on those structures. optB88-vdW is close kin to rev-vdW-DF2, so their agreement shows little, and RPBE has no dispersion, so it binds large fragments too weakly. A star marks what is adsorbed. Each fragment is alone in its cell on a clean face, where a film that grows is crowded and rough. Energies are electronic, with no zero-point energy unless they say so. The slab is Ni42Si48, with its lowest 51 atoms held, in a cell of 1.16 nm² by 27.5 Å, with a dipole correction. Its k-mesh is 2×2 shifted for structures and 3×3 shifted for energies, which are extrapolated from a Gaussian smearing of 0.2 eV. Each energy had a search for lower electronic states. rev-vdW-DF2's also tested for a magnet, and the other methods have spin only where it found one. Free molecules and solids were relaxed in rev-vdW-DF2 too, in cells and meshes of their own, and each method has one cutoff for them and the slab. Atoms count as bonded within 1.22 times the sum of their covalent radii plus 0.1 Å, and hollows of different stacking aren't told apart. Wavenumbers are with the slab held still, so by the reduced mass the stretch of a bond to one of its atoms is too low, by up to about half where that atom is much the lighter.", "search": "The learned potential PET-MAD relaxed 112 starts, which were made by docking it at random sites. It then tried 96 changes to the lowest. Another learned potential relaxed 144 more starts. DFT relaxed 5 of the proposed structures.", "known_errors": ["Against 9 binding energies of H, O and small molecules on Ru, Rh and Ir, derived from measurements, the mean absolute error was 0.33 eV (29% of the mean size) in rev-vdW-DF2, 0.49 (43%) in r²SCAN+rVV10, 0.33 (29%) in optB88-vdW and 0.29 (25%) in RPBE. In rev-vdW-DF2, all of them were too strong. RPBE's error is mostly that of NH₃ and two alkanes, which it binds too weakly or not at all. In rev-vdW-DF2, 7 differences between them of over 0.2 eV (0.61 on average) were 25% off, and 100% had the right sign. So rev-vdW-DF2 missed our pass mark (0.2 eV and 25%, with differences under 50% off and 85% right in sign). Trends between faces are barely tested. No measured case had a halogen, a precursor or a large ligand, or was on Mo or a compound.", "A random 75 early fragments were searched again, about three times as hard and from another seed. In rev-vdW-DF2 that found a state over 0.1 eV lower (3% of a mean formation energy) in 6 of them, by at most 0.8 eV. The larger ones among them had had about 50 to 65 starts on PET-MAD, where later ones have 112."], "first_starts_that_became_something_else_on_PET-MAD": {"cyclo[CH(CH3)CH2N(CH3)2SiHO]*": 11, "SiOCH(CH2N(CH3)2)(CH3)* + H*": 6, "dmap* + SiH*": 5, "cyclo[CH(CH3)CH2N(CH3)2SiO]* + H*": 1}, "formation_energy_eV": {"reaction": "5 CH4(g) + NH3(g) + H2O(g) + SiH4(g) → SiHOCH(CH2N(CH3)2)(CH3)* + 8 H2(g)", "rev-vdW-DF2": 2.35, "r²SCAN+rVV10": 2.56, "optB88-vdW": 2.36, "RPBE": 5.37, "range": "3.02 eV, 96% of their mean size (0.21 eV without RPBE)", "signs": "agree"}, "in_rev-vdW-DF2": {"bonded": "N to 1 Si; O to 1 Si; Si to 1 Ni and 3 Si", "bonds_to_the_slab_Å": {"N10–Si(s)": [2.15], "O19–Si(s)": [1.85], "Si20–Ni(s)": [2.3], "Si20–Si(s)": [2.35, 2.59, 2.72]}, "own_bonds_Å": {"C1–C5": 1.52, "C5–C7": 1.52, "C7–N10": 1.5, "N10–C11": 1.49, "N10–C15": 1.49, "C5–O19": 1.45, "O19–Si20": 1.91, "Si20–H21": 1.51}, "bader_charge_e": -0.37, "bader_charges_e": {"C1": 0.01, "C5": 0.46, "C7": 0.28, "N10": -1.07, "C11": 0.27, "C15": 0.28, "O19": -1.41, "Si20": 1.14}, "work_function_eV": {"clean": 4.92, "with_it": 3.27}, "d_band_centre_of_the_bonded_atoms_when_clean_eV": -1.9, "largest_move_of_a_slab_atom_Å": 1.09, "poses_and_their_eV_above_it_on_the_structures_mesh": [["N to 1 Si; O to 1 Si; Si to 1 Ni and 3 Si", 0.0], ["N to 1 Si; O to 1 Si; Si to 1 Ni and 1 Si", 0.0], ["N to 1 Si; Si to 1 Ni and 3 Si", 0.01], ["N to 1 Si; O to 1 Si; Si to 1 Ni and 3 Si", 0.1]], "structure_Å": "C1 0.00 0.00 3.04; H2 -0.93 -0.59 2.97; H3 0.12 0.34 4.08; H4 -0.11 0.88 2.39; C5 1.19 -0.86 2.64; H6 1.27 -1.70 3.35; C7 2.48 -0.06 2.64; H8 2.66 0.31 3.67; H9 2.39 0.82 1.98; N10 3.69 -0.82 2.19; C11 4.89 -0.04 2.62; H12 4.85 0.97 2.20; H13 5.80 -0.54 2.25; H14 4.91 0.00 3.72; C15 3.77 -2.16 2.83; H16 3.70 -2.06 3.93; H17 4.73 -2.62 2.56; H18 2.97 -2.81 2.45; O19 1.04 -1.49 1.35; Si20 0.21 -3.15 0.91; H21 0.08 -3.64 2.33; Si(s) 3.83 -1.02 0.06; Si(s) 0.83 -0.83 -0.37; Si(s) -0.91 -4.91 -0.64; Ni(s) -1.59 -2.55 -0.39; Si(s) 2.12 -3.87 -0.25"}, "notes_on_the_results": {"doubts": ["It moves an atom of the slab by 1.09 Å, so it doesn't simply lie on the face as that was cut."]}, "run_times": ["a search for a fragment's poses with the learned potential PET-MAD (111 atoms): 1,326 s on 16 vCPUs (Intel Xeon).", "relaxations with a learned potential, and not DFT (111 atoms): 27 s on one shared H100.", "rev-vdW-DF2 relaxation of a slab, 6 runs (90 to 111 atoms): 40 to 404 s each on 16 vCPUs (AMD EPYC, Intel Xeon).", "rev-vdW-DF2 single point on a slab, with a search for lower electronic states, 4 runs (90 to 111 atoms): 25 to 526 s each on 16 vCPUs (AMD EPYC, Intel Xeon).", "r²SCAN+rVV10 single point on a slab, with a search for lower electronic states, 2 runs (90 to 111 atoms): 171 s each on 16 vCPUs (AMD EPYC).", "optB88-vdW single point on a slab, with a search for lower electronic states, 2 runs (90 to 111 atoms): 38 to 335 s each on 16 vCPUs (AMD EPYC, Intel Xeon).", "RPBE single point on a slab, with a search for lower electronic states, 2 runs (90 to 111 atoms): 40 to 60 s each on 16 vCPUs (AMD EPYC).", "rev-vdW-DF2 force constants of an adsorbate by finite differences in the DFT code, 4 runs (111 atoms): 536 to 1,404 s each on 16 vCPUs (AMD EPYC, Intel Xeon)."]}